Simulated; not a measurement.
{"step": "CHOH* → HCO* + H*", "face": "D0₂₃-ZrAl₃(110)", "about": "Part of a network of reactions for the thermal atomic layer deposition of ZrAl3 on itself. The slab was cut from the crystal at rev-vdW-DF2's lattice (a = 4.007, c = 17.296 Å), and is 8.6 Å thick, with its lowest 57% of atoms held and Al outermost. In rev-vdW-DF2 it had the lowest surface energy of 26 endings of 5 low-index faces that aren't polar, each in its smallest cell, at chemical potentials midway between those of the film's equilibria with its two neighbouring solids. In rev-vdW-DF2's tests of this slab with Cl, CO and an adatom, a finer k-mesh than the energies' moved an energy of adsorption by up to 0.03 eV (1.9%), a wider cell (where the site was the same) by 0.01 eV (0.7%), and more held layers by 0.05 eV (3.6%), where the percentages are of those energies' mean size. The film is taken to be this form of the crystal, though it may grow in another, or be amorphous.", "method": "Plane-wave PAW DFT in our DFT code. rev-vdW-DF2 made the structures and vibrations, from starts that learned potentials proposed, and r²SCAN+rVV10, optB88-vdW and RPBE are single points on those structures. optB88-vdW is close kin to rev-vdW-DF2, so their agreement shows little, and RPBE has no dispersion, so it binds large fragments too weakly. A star marks what is adsorbed. Each fragment is alone in its cell on a clean face, where a film that grows is crowded and rough. Energies are electronic, with no zero-point energy unless they say so. The slab is Al66Zr18, with its lowest 48 atoms held, in a cell of 1.47 nm² by 25 Å, with a dipole correction. Its k-mesh is 2×2 shifted for structures and 3×3 shifted for energies, which are extrapolated from a Gaussian smearing of 0.2 eV. Each energy had a search for lower electronic states. rev-vdW-DF2's also tested for a magnet, and the other methods have spin only where it found one. Wavenumbers are with the slab held still, so by the reduced mass the stretch of a bond to one of its atoms is too low, by up to about half where that atom is much the lighter. Reactants and products are each at their lowest found, and apart, from runs that aren't among those timed here. Atoms count as bonded within 1.22 times the sum of their covalent radii plus 0.1 Å, and hollows of different stacking aren't told apart.", "search": "The learned potential PET-MAD began 18 scans and 40 guesses with the bonds half made, and refined the lowest, which it also tried at 24 other places. Another learned potential climbed from 32 copies of the lowest tops. DFT tried 3 of the lowest paths, and a lower one may exist. Moves between sites and conformers are taken to be faster than the step. One calculator jumped between all these structures, which is the likely cause of any warning on its trajectory's energy.", "known_errors": ["Against 15 barriers of small molecules on Ru, Rh, Ir and NiAl, derived from measurements (three are those of functionals that match molecular beams, one of them RPBE), the mean absolute error was 0.41 eV (46% of the mean size) in rev-vdW-DF2, 0.50 (55%) in r²SCAN+rVV10, 0.35 (39%) in optB88-vdW and 0.16 (18%) in RPBE. On average rev-vdW-DF2 put the 7 from the gas 0.56 eV (77%) too low, the 5 splittings on the surface 0.29 eV (31%) too low and the 3 recombinations 0.28 eV (22%) too high. In rev-vdW-DF2, 29 differences between them of over 0.2 eV (0.87 on average) were 58% off, and 86% had the right sign. So rev-vdW-DF2 missed our pass mark (0.2 eV and 25%, with differences under 50% off and 85% right in sign). RPBE met it. Trends between faces are barely tested. No measured case had a halogen, a precursor or a large ligand, or was on Mo or a silicide.", "A random 162 steps were searched again on PET-MAD alone, about three times as hard and from another seed. In rev-vdW-DF2 its top was over 0.1 eV lower (about 14% of a typical barrier) in 24, and that much higher in 11. Only 10 of the lower ones were converged saddles that lead to the products, and those were at most 0.5 eV lower.", "As a test of the program alone, VASP made r²SCAN+rVV10 single points on the same structures for 1099 steps of smaller fragments without spin. Its barriers differed from our DFT code's by a mean 0.004 eV (0.6% of their mean size), and by at most 0.03."], "outcome": "The top is a saddle that was converged on DFT's forces, with a negative curvature along its mode. DFT relaxations from its two sides gave the structures before and after it. Those could stop at 0.05 eV/Å, so either may be a shelf and no true minimum.", "top_above_the_reactants_eV": {"rev-vdW-DF2": 0.6, "r²SCAN+rVV10": 0.66, "optB88-vdW": 0.66, "RPBE": 0.96, "range": "0.36 eV, 50% of their mean size (0.06 eV without RPBE)"}, "reaction_energy_eV": {"rev-vdW-DF2": -0.77, "r²SCAN+rVV10": -0.77, "optB88-vdW": -0.8, "RPBE": -0.43, "range": "0.37 eV, 53% of their mean size (0.03 eV without RPBE)", "signs": "agree"}, "rates": {"about": "By transition-state theory, at kT/h over the highest in free energy of the top and the two sides, with no tunnelling, diffusion or count of equivalent paths. Where two fragments meet, a constant is per site, and is to be multiplied by both coverages. The adsorbate's atoms vibrate harmonically on a rigid slab, with imaginary modes and those under 50 cm⁻¹ raised to that, which understates the entropy of what is loosely bound.", "°C": [200, 300, 400], "forward": {"rev-vdW-DF2_zero_point_change_to_the_top_eV": -0.16, "rev-vdW-DF2_prefactor_over_the_top_at_300_°C_per_s": "8.1e+11", "log10_rate_constant_per_s": {"rev-vdW-DF2": [7.3, 8.1, 8.7], "r²SCAN+rVV10": [6.6, 7.6, 8.2], "optB88-vdW": [6.6, 7.5, 8.2], "RPBE": [3.5, 4.9, 6.0], "range": [3.8, 3.2, 2.7], "range_without_RPBE": [0.7, 0.6, 0.5]}}, "backward": {"rev-vdW-DF2_zero_point_change_to_the_top_eV": -0.05, "rev-vdW-DF2_prefactor_over_the_top_at_300_°C_per_s": "1.0e+13", "log10_rate_constant_per_s": {"rev-vdW-DF2": [-1.1, 1.5, 3.2], "r²SCAN+rVV10": [-1.6, 1.0, 2.8], "optB88-vdW": [-2.0, 0.7, 2.5], "RPBE": [-1.2, 1.3, 3.1], "range": [0.9, 0.8, 0.7], "range_without_RPBE": [0.9, 0.8, 0.7]}}}, "in_rev-vdW-DF2": {"apart": {"CHOH*": "C to 2 Al", "HCO*": "C to 1 Al and 1 Zr; O to 1 Al and 1 Zr", "H*": "H to 2 Al"}, "along_the_path": {"before": {"eV_against_the_top_on_the_structures_mesh": -0.43, "parting_O3–H4_Å": 0.98, "bonded": "C to 2 Al and 1 Zr; O to 1 Al"}, "top": {"eV_against_the_top_on_the_structures_mesh": 0.0, "parting_O3–H4_Å": 1.23, "bonded": "C to 1 Al and 1 Zr; O to 1 Al and 1 Zr; H to 1 Zr"}, "after": {"eV_against_the_top_on_the_structures_mesh": -0.93, "parting_O3–H4_Å": 2.26, "bonded": "C to 1 Al and 1 Zr; O to 1 Al and 1 Zr; H to 2 Al and 1 Zr"}}, "at_the_top": {"bonds_to_the_slab_Å": {"C1–Al(s)": [1.95], "C1–Zr(s)": [2.43], "O3–Al(s)": [1.96], "O3–Zr(s)": [2.46], "H4–Zr(s)": [2.27]}, "own_bonds_Å": {"C1–H2": 1.1, "C1–O3": 1.44, "O3–H4": 1.23}, "bader_charge_e": -1.72, "bader_charges_e": {"C1": -0.55, "H2": 0.03, "O3": -1.21, "H4": 0.02}, "work_function_eV": {"clean": 4.21, "with_it": 4.14}, "d_band_centre_of_the_bonded_atoms_when_clean_eV": 1.24, "largest_move_of_a_slab_atom_Å": 0.29, "wavenumbers_cm-1": "1123i 210 273 366 376 519 686 766 889 1095 1209 3010", "structure_Å": "C1 0.00 0.00 0.86; H2 -0.23 0.78 1.60; O3 -0.98 -1.05 0.90; H4 -2.09 -0.65 0.54; Zr(s) -0.99 -0.09 -1.36; Al(s) 1.71 -0.60 0.14; Al(s) -0.42 -2.75 0.11"}}, "run_times": ["a search for a fragment's poses with the learned potential PET-MAD (88 atoms): 199 s on 16 vCPUs (AMD EPYC).", "a search for a step's saddles with the learned potential PET-MAD (88 atoms): 1,083 s on 16 vCPUs (Intel Xeon).", "rev-vdW-DF2 search for a saddle and its ends in our DFT code, with the learned potential PET-MAD choosing the steps (88 atoms): 1,642 s on 16 vCPUs (Intel Xeon).", "rev-vdW-DF2 relaxation of a slab in our DFT code (84 atoms): 34 s on 16 vCPUs (Intel Xeon).", "rev-vdW-DF2 single point on a slab in our DFT code, with a search for lower electronic states, 3 runs (84 to 88 atoms): 63 to 534 s each on 16 vCPUs (AMD EPYC, Intel Xeon).", "r²SCAN+rVV10 single point on a slab in our DFT code, with a search for lower electronic states, 2 runs (84 to 88 atoms): 99 to 229 s each on 16 vCPUs (AMD EPYC, Intel Xeon).", "optB88-vdW single point on a slab in our DFT code, with a search for lower electronic states, 2 runs (84 to 88 atoms): 48 to 56 s each on 16 vCPUs (AMD EPYC).", "RPBE single point on a slab in our DFT code, with a search for lower electronic states, 2 runs (84 to 88 atoms): 31 to 33 s each on 16 vCPUs (AMD EPYC).", "searches for saddles and their ends with a learned potential, and not DFT (88 atoms): 20 s on one shared H100.", "rev-vdW-DF2 force constants of an adsorbate by finite differences in our DFT code (88 atoms): 292 s on 16 vCPUs (AMD EPYC)."]}